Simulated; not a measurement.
{"formula": "PbYCuTe3", "space_group": "Cmcm", "property": "spin–orbit splittings at the band edges", "method": {"name": "r²SCAN with spin–orbit coupling", "program": "dft", "known_error": "In our tests on 11 semiconductors with no atom heavier than tellurium, r²SCAN's split-off energies were typically 5% under the measured ones (in Carrier and Wei, arXiv:cond-mat/0403409), while its gaps are usually too narrow, and its spin splittings have had only one test against measurement (Sakano et al., arXiv:1205.3005)."}, "notes": ["The bands, and so the gap, were made self-consistent with spin–orbit coupling, with no atom moved.", "The crystal has an inversion, which with time reversal keeps every level twofold, so no band's spins are split.", "Coordinates of k are in the reciprocal axes of the conventional cell.", "The remaining notes are on the crystal's structure and ground state.", "r²SCAN+rVV10 puts Cu's and Ag's filled d levels too high, so such a compound's gap is typically 0.6 to 1.1 eV too narrow, and can close.", "With spin–orbit coupling a gap in r²SCAN+rVV10 is usually too narrow, so it needn't be nearer the real one than the gap without."], "caution": "Some of these results are doubtful; see the notes after them.", "values": {"r²SCAN_gap_without_the_coupling_eV": 0.72, "r²SCAN_gap_with_the_coupling_eV": 0.37, "valence_top_at": "zone-boundary point k = (0, 1, 0)", "conduction_bottom_at": "zone-boundary point k = (0.5, 0.5, 0)", "valence_spin_splitting_meV": 0, "valence_spin_splitting_coefficient_α_eV_Å": 0, "conduction_spin_splitting_meV": 0, "conduction_spin_splitting_coefficient_α_eV_Å": 0}, "structure": {"cell": {"a": 4.27, "b": 14.411, "c": 11.209}, "sites": [["Pb", "4c", 0, 0.2386, 0.25], ["Y", "4a", 0, 0, 0], ["Cu", "4c", 0, 0.5299, 0.25], ["Te", "4c", 0, 0.9178, 0.25], ["Te", "8f", 0, 0.3565, 0.5663]], "relaxed_in": "r²SCAN+rVV10", "starting_structure": "a calculated one from the Open Quantum Materials Database"}, "ground_state": {"method": "r²SCAN+rVV10", "program": "dft", "energy_above_hull_meV_per_atom": 22, "magnetic_order": "none"}, "notes_on_the_results": {"notes": ["In so narrow a gap the coupling may have inverted the bands, which this calculation doesn't check.", "Without the coupling, neither edge is a threefold level that lies clear of the other bands, so no split-off energy is given."]}, "run_times": {"this_property": ["r²SCAN single point, 2 runs (12 atoms): 6 s (24 k-points) and 10 s (108 k-points) on 4 vCPUs (AMD EPYC).", "r²SCAN single point with band energies (12 atoms, 80 k-points, bands at 100 k-points): 16 s on 16 vCPUs (Intel Xeon).", "r²SCAN single point with band energies (12 atoms, 80 k-points, bands at 19 k-points): 10 s on 4 vCPUs (AMD EPYC).", "r²SCAN+SOC single point with band energies (12 atoms, 81 k-points, with a search for the band edges over many further k-points): 22 s on 16 vCPUs (Intel Xeon).", "Together these used 12 vCPU-minutes."]}}